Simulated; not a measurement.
{"material": "amorphous Al₀.₈Ca₀.₂O₁.₄ on monolayer WSe₂", "family": "amorphous insulators on monolayer channels", "design": {"channel": "WSe2", "host": "Al", "guest": "Ca", "share": 0.2, "nitrogen": 0}, "what": "one periodic stack of amorphous Al₀.₈Ca₀.₂O₁.₄ and monolayer WSe₂, with two interfaces", "formula": "Al48Ca12W12H8O88Se24", "method": "A stack is periodic, with one perfect trigonal prismatic sheet of 12 formula units between the two faces of a film of the insulator. The film was melted and quenched alone by the learned potential PET-MAD, with every mass set to 25 u, and four hydrogens on each face, which extra anions balance (two H₂O in an oxide). Restraints kept it within 21 Å, the anions apart, and each hydrogen on an anion near its face. That potential, with D3's dispersion, laid the sheet on the film and set the stack's height. Then r²SCAN+rVV10 relaxed its atoms for up to about eight steps at Γ, and r²SCAN at one other k-point lined up the sheet and the film's middle by the potentials at their atoms. The insulator's edges are medians over 6 cells of the glass alone, which PET-MAD quenched and r²SCAN relaxed. They are from PBE0 with 1/ε∞ of exact exchange, in one snapshot of PET-MAD's zero-point and 300 K vibrations. The sheet is cut from the 2H crystal, as r²SCAN+rVV10 relaxes that. Its edges are the free sheet's in HSE06, each moved as spin–orbit coupling moves r²SCAN's. The code is our DFT code, but for the crystal, the spin–orbit shifts and the glass's ε∞, which are VASP's.", "check_against_measurements": {"summary": "This method failed its check, against 20 barriers for holes by photoemission on MoS₂ and WS₂ of one or more layers. A change of insulator was 1.31 eV off (root mean square), where 0.5 was allowed and predicting no change gives 1.28. The values were 1.0 eV off, and the worst, one each of TiO₂ and ZnO, 2.5 eV. Three changes of channel on silica were 0.95 eV off, against 0.57. Six conduction edges by internal photoemission were from 0.4 eV too low to 1.4 eV too high. These figures are from before hydrogen was tethered to the anions in the melt. The channel's gap, which the barrier for electrons subtracts, is unchecked, as are the density, the permittivity and the bonds.", "properties": {}}, "caveats": ["The barriers rest on the dipoles of the film's faces, which the potential and the assumed amount of hydrogen set, and the standard errors leave that out. The potential feels no long-range field, and nothing keeps a film unpolarised. So a stack's barriers are for the film's middle, between faces whose own can differ by 2 eV. An insulator that is grown on a sheet may meet it quite differently, and its screening of the sheet's gap isn't included.", "A stack has a gap if r²SCAN gives it over 0.3 eV at its one k-point. The others are averaged in, and the mean is unsound if they are the majority.", "By our own rule, a cell is partly crystallised if its cations' strongest Bragg peak is over half a perfect crystal's. Glassy ones have 0.15 to 0.4 of it, and some lie between.", "The hybrid's gaps of these glasses can miss those of real films by about 2 eV either way. Silica's is 9.9 eV against a measured 8.9 (Afanas'ev and Stesmans, 2000).", "The quick quench leaves defects in some films, such as molecules of water, or silicon with under four anions."], "this_stack": {"electron_barrier_ev": 1.473, "hole_barrier_ev": 3.754, "r2scan_gap_at_one_k_point_ev": 2.268}, "mean_of_all_stacks": {"electron_barrier_ev": 1.99, "hole_barrier_ev": 3.234, "percent_with_a_gap": 100.0}, "partly_crystallised": false, "strongest_bragg_peak_of_the_cations": 0.16, "closest_pair_across_without_hydrogen": {"atoms": "Se–O", "angstrom": 2.84}, "hydrogens_on_no_anion": 0, "oxygens_with_two_or_more_hydrogens": 1, "quench_ps": 14.7, "structure_from_learned_potential": {"lattice_angstrom": [[11.424, 0.0, 0.0], [-5.712, 9.894, 0.0], [0.0, 0.0, 25.986]], "sites_fractional": [["W", 0.1833, 0.67, 0.0653], ["Se", 0.8491, 0.3355, 0.0022], ["Se", 0.8499, 0.3364, 0.1298], ["W", 0.3488, 0.0018, 0.0659], ["Se", 0.0163, 0.67, 0.0019], ["Se", 0.0168, 0.6694, 0.1296], ["W", 0.183, 0.1692, 0.0654], ["Se", 0.8506, 0.8368, 0.0016], ["Se", 0.8495, 0.836, 0.13], ["W", 0.3514, 0.5044, 0.0645], ["Se", 0.016, 0.1689, 0.0016], ["Se", 0.0172, 0.1699, 0.1296], ["W", 0.5166, 0.8361, 0.0656], ["Se", 0.1829, 0.5028, 0.0016], ["Se", 0.184, 0.5026, 0.129], ["W", 0.5173, 0.3369, 0.0651], ["Se", 0.1828, 0.0021, 0.0017], ["Se", 0.1833, 0.0041, 0.1299], ["W", 0.6834, 0.6702, 0.0653], ["Se", 0.3496, 0.3355, 0.001], ["Se", 0.3519, 0.338, 0.1273], ["W", 0.8498, 0.0024, 0.066], ["Se", 0.5174, 0.6709, 0.0009], ["Se", 0.5163, 0.6692, 0.1293], ["W", 0.6835, 0.1686, 0.0662], ["Se", 0.3501, 0.8365, 0.0013], ["Se", 0.3493, 0.8357, 0.1296], ["W", 0.8498, 0.5032, 0.0656], ["Se", 0.5165, 0.1675, 0.0026], ["Se", 0.516, 0.1699, 0.1295], ["W", 0.0163, 0.8364, 0.066], ["Se", 0.6838, 0.5033, 0.0011], ["Se", 0.6829, 0.5029, 0.1293], ["W", 0.016, 0.3356, 0.0656], ["Se", 0.6837, 0.0023, 0.0021], ["Se", 0.683, 0.0024, 0.1301], ["Al", 0.4434, 0.3544, 0.7286], ["O", 0.2676, 0.5844, 0.4327], ["Al", 0.8927, 0.7454, 0.4141], ["O", 0.4432, 0.1196, 0.4786], ["O", 0.6919, 0.2191, 0.5027], ["Al", 0.9681, 0.9868, 0.7413], ["O", 0.2982, 0.8158, 0.8407], ["O", 0.0437, 0.456, 0.3574], ["O", 0.2392, 0.2611, 0.2219], ["Ca", 0.4653, 0.0484, 0.8474], ["O", 0.159, 0.3506, 0.8457], ["Al", 0.6631, 0.355, 0.5077], ["O", 0.8001, 0.8953, 0.3211], ["Al", 0.2404, 0.9857, 0.7167], ["O", 0.0438, 0.0364, 0.5805], ["O", 0.0103, 0.7174, 0.8385], ["O", 0.9334, 0.458, 0.5956], ["Al", 0.8713, 0.2069, 0.7017], ["Ca", 0.6822, 0.1245, 0.5872], ["Ca", 0.5818, 0.0419, 0.4333], ["Al", 0.7225, 0.4137, 0.7776], ["O", 0.5443, 0.3286, 0.3666], ["Ca", 0.1284, 0.2003, 0.6544], ["O", 0.6633, 0.4914, 0.822], ["Al", 0.1499, 0.8596, 0.3839], ["Al", 0.3966, 0.0339, 0.6267], ["O", 0.9473, 0.7193, 0.5556], ["Al", 0.0774, 0.7914, 0.51], ["O", 0.8731, 0.0374, 0.7018], ["O", 0.9292, 0.2325, 0.6387], ["Al", 0.8887, 0.3158, 0.3461], ["O", 0.9901, 0.8308, 0.3565], ["Al", 0.9156, 0.4953, 0.6605], ["O", 0.7906, 0.3668, 0.3102], ["O", 0.0705, 0.8382, 0.4462], ["O", 0.3832, 0.6613, 0.3285], ["O", 0.858, 0.8703, 0.4431], ["O", 0.9111, 0.5983, 0.4071], ["O", 0.1279, 0.5668, 0.7979], ["Al", 0.0066, 0.5588, 0.844], ["O", 0.4735, 0.5952, 0.6018], ["O", 0.5594, 0.7849, 0.4078], ["Al", 0.1085, 0.4389, 0.4148], ["O", 0.0166, 0.3094, 0.7453], ["Al", 0.9505, 0.7393, 0.7764], ["O", 0.8846, 0.1689, 0.3253], ["O", 0.1682, 0.4052, 0.5856], ["O", 0.5936, 0.341, 0.7243], ["O", 0.799, 0.0746, 0.4513], ["O", 0.3773, 0.8656, 0.4695], ["O", 0.77, 0.2652, 0.4004], ["O", 0.8644, 0.1563, 0.8264], ["Al", 0.0298, 0.2399, 0.8062], ["Ca", 0.5986, 0.8734, 0.319], ["O", 0.6404, 0.2258, 0.7943], ["O", 0.8836, 0.4454, 0.8012], ["O", 0.31, 0.2153, 0.4182], ["O", 0.4983, 0.2505, 0.8858], ["Al", 0.9568, 0.5407, 0.4605], ["O", 0.4531, 0.986, 0.5725], ["O", 0.372, 0.1358, 0.2866], ["O", 0.0853, 0.9888, 0.696], ["Al", 0.3897, 0.2345, 0.4759], ["Ca", 0.6359, 0.6858, 0.7973], ["Al", 0.2658, 0.3239, 0.3882], ["O", 0.2651, 0.2542, 0.3291], ["O", 0.6707, 0.8997, 0.6036], ["Al", 0.5111, 0.9108, 0.7425], ["Al", 0.2082, 0.0868, 0.5627], ["O", 0.1798, 0.7425, 0.3537], ["O", 0.5769, 0.5533, 0.7234], ["O", 0.0642, 0.5939, 0.6982], ["Ca", 0.8631, 0.9915, 0.5234], ["O", 0.5548, 0.141, 0.6535], ["Al", 0.5685, 0.4661, 0.4093], ["O", 0.2491, 0.0342, 0.837], ["Al", 0.2238, 0.1539, 0.2714], ["Al", 0.2848, 0.6959, 0.484], ["Al", 0.8434, 0.236, 0.4757], ["Ca", 0.9272, 0.053, 0.3881], ["Al", 0.7142, 0.1182, 0.7978], ["O", 0.6506, 0.7774, 0.5108], ["O", 0.4302, 0.0136, 0.739], ["O", 0.7864, 0.7771, 0.668], ["O", 0.142, 0.6218, 0.2625], ["Al", 0.7271, 0.8923, 0.6685], ["Al", 0.4112, 0.6341, 0.3909], ["O", 0.8521, 0.3645, 0.7051], ["Ca", 0.9633, 0.5963, 0.3177], ["Al", 0.5528, 0.7504, 0.5648], ["O", 0.454, 0.4872, 0.8842], ["Al", 0.2732, 0.7159, 0.3064], ["O", 0.5888, 0.8308, 0.71], ["Ca", 0.9877, 0.844, 0.6278], ["O", 0.9012, 0.2138, 0.5381], ["Al", 0.5176, 0.3954, 0.8557], ["O", 0.4208, 0.4822, 0.3969], ["O", 0.3797, 0.3398, 0.8019], ["O", 0.3038, 0.2383, 0.5296], ["O", 0.0807, 0.1224, 0.7843], ["O", 0.0169, 0.5028, 0.9037], ["Al", 0.5775, 0.1747, 0.7211], ["O", 0.8245, 0.5765, 0.6421], ["Al", 0.8336, 0.5403, 0.5709], ["Al", 0.2316, 0.7276, 0.6839], ["O", 0.3992, 0.8748, 0.2831], ["O", 0.3124, 0.1269, 0.6176], ["Al", 0.2988, 0.6907, 0.801], ["Al", 0.3031, 0.5671, 0.5897], ["Ca", 0.4494, 0.3715, 0.5997], ["Al", 0.1779, 0.8605, 0.8262], ["O", 0.8859, 0.7175, 0.2657], ["Al", 0.7364, 0.6146, 0.6921], ["O", 0.1305, 0.8452, 0.7597], ["Ca", 0.4242, 0.607, 0.6933], ["O", 0.1142, 0.6598, 0.4945], ["O", 0.2889, 0.6548, 0.641], ["O", 0.7008, 0.1102, 0.7269], ["O", 0.5594, 0.0918, 0.3443], ["Al", 0.249, 0.1588, 0.7973], ["O", 0.2554, 0.8892, 0.6625], ["Al", 0.3294, 0.4552, 0.8392], ["O", 0.3411, 0.7546, 0.7374], ["O", 0.2101, 0.9412, 0.5364], ["Al", 0.658, 0.2696, 0.3523], ["O", 0.6969, 0.6349, 0.4152], ["O", 0.0685, 0.0132, 0.2746], ["O", 0.8328, 0.5961, 0.7426], ["Al", 0.3741, 0.9754, 0.5148], ["Al", 0.9933, 0.3372, 0.5843], ["Al", 0.9296, 0.8709, 0.2985], ["O", 0.1141, 0.2912, 0.4113], ["O", 0.3453, 0.3709, 0.6797], ["Al", 0.402, 0.0099, 0.3121], ["O", 0.5509, 0.3857, 0.4696], ["Al", 0.6803, 0.7702, 0.4455], ["O", 0.3717, 0.6824, 0.5377], ["O", 0.5782, 0.9507, 0.8059], ["O", 0.8261, 0.4976, 0.5031], ["O", 0.8744, 0.8391, 0.7779], ["O", 0.3204, 0.1596, 0.7372], ["Al", 0.0006, 0.4599, 0.7503], ["O", 0.6526, 0.4064, 0.5709], ["O", 0.9858, 0.4038, 0.4619], ["O", 0.301, 0.0083, 0.3679], ["Al", 0.3666, 0.1868, 0.356], ["O", 0.6803, 0.1411, 0.8926], ["O", 0.3937, 0.6081, 0.8047], ["H", 0.1549, 0.5976, 0.2285], ["H", 0.868, 0.7087, 0.2294], ["H", 0.3027, 0.3542, 0.229], ["H", 0.9197, 0.1578, 0.2932], ["H", 0.0523, 0.4419, 0.9027], ["H", 0.7048, 0.2343, 0.8982], ["H", 0.7662, 0.1438, 0.8854], ["H", 0.4557, 0.2356, 0.9192]]}, "structure_after_r2scan": {"lattice_angstrom": [[11.424, 0.0, 0.0], [-5.712, 9.894, 0.0], [0.0, 0.0, 25.986]], "sites_fractional": [["W", 0.209, 0.6551, 0.0677], ["Se", 0.8754, 0.3209, 0.0036], ["Se", 0.8767, 0.3225, 0.132], ["W", 0.3754, 0.988, 0.0685], ["Se", 0.0433, 0.6572, 0.0037], ["Se", 0.0424, 0.6549, 0.1322], ["W", 0.2094, 0.1554, 0.0679], ["Se", 0.877, 0.8223, 0.0035], ["Se", 0.8753, 0.8216, 0.1319], ["W", 0.3768, 0.489, 0.0671], ["Se", 0.0427, 0.1549, 0.0032], ["Se", 0.0422, 0.1546, 0.1319], ["W", 0.5427, 0.8218, 0.068], ["Se", 0.2094, 0.4886, 0.0032], ["Se", 0.2097, 0.488, 0.1318], ["W", 0.5442, 0.3223, 0.0669], ["Se", 0.2097, 0.9885, 0.0038], ["Se", 0.2096, 0.9898, 0.1328], ["W", 0.7093, 0.655, 0.0673], ["Se", 0.3756, 0.3214, 0.0031], ["Se", 0.3793, 0.3227, 0.1306], ["W", 0.876, 0.9887, 0.0677], ["Se", 0.543, 0.6562, 0.003], ["Se", 0.5429, 0.6547, 0.1318], ["W", 0.7097, 0.1546, 0.0681], ["Se", 0.3759, 0.822, 0.0037], ["Se", 0.3755, 0.821, 0.1324], ["W", 0.8766, 0.4891, 0.0673], ["Se", 0.5423, 0.1529, 0.0042], ["Se", 0.5431, 0.156, 0.1322], ["W", 0.0433, 0.8225, 0.0683], ["Se", 0.7105, 0.4893, 0.0025], ["Se", 0.7097, 0.4886, 0.1315], ["W", 0.0427, 0.3212, 0.0676], ["Se", 0.7093, 0.988, 0.0036], ["Se", 0.7096, 0.9882, 0.1325], ["Al", 0.4375, 0.3561, 0.7287], ["O", 0.2612, 0.5888, 0.4319], ["Al", 0.8865, 0.7505, 0.4132], ["O", 0.44, 0.1262, 0.4781], ["O", 0.6882, 0.2254, 0.5022], ["Al", 0.9607, 0.9876, 0.7411], ["O", 0.2932, 0.8182, 0.8404], ["O", 0.0371, 0.4608, 0.3571], ["O", 0.2266, 0.2722, 0.2223], ["Ca", 0.4611, 0.0517, 0.8481], ["O", 0.1544, 0.3508, 0.8453], ["Al", 0.6575, 0.3603, 0.5066], ["O", 0.7909, 0.897, 0.3213], ["Al", 0.2347, 0.988, 0.7165], ["O", 0.0388, 0.0397, 0.5803], ["O", 0.0051, 0.7186, 0.8387], ["O", 0.9257, 0.4593, 0.5954], ["Al", 0.8663, 0.2098, 0.7015], ["Ca", 0.6776, 0.1303, 0.5862], ["Ca", 0.5767, 0.0504, 0.4306], ["Al", 0.7167, 0.4144, 0.7782], ["O", 0.5382, 0.3351, 0.3647], ["Ca", 0.1238, 0.2015, 0.6543], ["O", 0.6571, 0.4908, 0.8228], ["Al", 0.1442, 0.8654, 0.3831], ["Al", 0.3916, 0.0372, 0.6262], ["O", 0.9432, 0.7229, 0.5556], ["Al", 0.0721, 0.7957, 0.5094], ["O", 0.8665, 0.0393, 0.7017], ["O", 0.9256, 0.2361, 0.6388], ["Al", 0.8825, 0.3212, 0.3446], ["O", 0.985, 0.8388, 0.3562], ["Al", 0.908, 0.497, 0.6603], ["O", 0.7865, 0.3737, 0.3083], ["O", 0.0644, 0.8422, 0.4456], ["O", 0.3749, 0.6642, 0.3276], ["O", 0.8521, 0.8751, 0.4424], ["O", 0.9036, 0.6028, 0.4061], ["O", 0.1227, 0.5691, 0.7973], ["Al", 0.0027, 0.5602, 0.8445], ["O", 0.4683, 0.5998, 0.6011], ["O", 0.5528, 0.7894, 0.4064], ["Al", 0.102, 0.4428, 0.4141], ["O", 0.0113, 0.3125, 0.7453], ["Al", 0.9449, 0.7407, 0.7767], ["O", 0.8804, 0.1754, 0.3238], ["O", 0.1634, 0.409, 0.585], ["O", 0.5875, 0.3429, 0.725], ["O", 0.7929, 0.0796, 0.4503], ["O", 0.3724, 0.8707, 0.4684], ["O", 0.7614, 0.269, 0.3979], ["O", 0.8576, 0.1552, 0.8252], ["Al", 0.0239, 0.2414, 0.806], ["Ca", 0.5893, 0.8732, 0.3158], ["O", 0.6346, 0.227, 0.7946], ["O", 0.8785, 0.4478, 0.8017], ["O", 0.3045, 0.2198, 0.4174], ["O", 0.4902, 0.2522, 0.8887], ["Al", 0.9502, 0.5452, 0.4593], ["O", 0.4486, 0.9912, 0.5716], ["O", 0.3601, 0.1391, 0.2845], ["O", 0.0783, 0.9898, 0.6957], ["Al", 0.3846, 0.2394, 0.475], ["Ca", 0.6294, 0.6809, 0.8004], ["Al", 0.2594, 0.3281, 0.3878], ["O", 0.2585, 0.2598, 0.3286], ["O", 0.6671, 0.904, 0.6022], ["Al", 0.5033, 0.9129, 0.7413], ["Al", 0.2033, 0.0906, 0.5622], ["O", 0.1731, 0.7485, 0.3522], ["O", 0.571, 0.5559, 0.7241], ["O", 0.0579, 0.5955, 0.6977], ["Ca", 0.8576, 0.9946, 0.5226], ["O", 0.5504, 0.1457, 0.6528], ["Al", 0.5625, 0.4713, 0.4079], ["O", 0.2438, 0.0366, 0.8369], ["Al", 0.2147, 0.1623, 0.2704], ["Al", 0.2795, 0.701, 0.483], ["Al", 0.8386, 0.2398, 0.4758], ["Ca", 0.9192, 0.0561, 0.3864], ["Al", 0.7077, 0.1187, 0.797], ["O", 0.6445, 0.7816, 0.5097], ["O", 0.4241, 0.017, 0.7375], ["O", 0.7796, 0.7798, 0.6681], ["O", 0.1344, 0.6242, 0.2617], ["Al", 0.7208, 0.8956, 0.6676], ["Al", 0.4048, 0.6387, 0.3899], ["O", 0.8455, 0.3671, 0.7054], ["Ca", 0.9574, 0.6012, 0.3165], ["Al", 0.5474, 0.7546, 0.5639], ["O", 0.4523, 0.4954, 0.8826], ["Al", 0.2658, 0.7195, 0.3052], ["O", 0.5795, 0.8352, 0.7072], ["Ca", 0.9807, 0.8475, 0.6274], ["O", 0.8959, 0.217, 0.5379], ["Al", 0.512, 0.3967, 0.8571], ["O", 0.4143, 0.487, 0.3962], ["O", 0.375, 0.3412, 0.8023], ["O", 0.3006, 0.2426, 0.5295], ["O", 0.0739, 0.1235, 0.7839], ["O", 0.0208, 0.5064, 0.9036], ["Al", 0.5729, 0.1779, 0.7204], ["O", 0.8171, 0.5786, 0.642], ["Al", 0.8278, 0.5437, 0.5704], ["Al", 0.2249, 0.7298, 0.6834], ["O", 0.3912, 0.8783, 0.2818], ["O", 0.3062, 0.1296, 0.6176], ["Al", 0.2933, 0.6932, 0.8006], ["Al", 0.2978, 0.5713, 0.589], ["Ca", 0.4447, 0.3764, 0.5995], ["Al", 0.1724, 0.8626, 0.8265], ["O", 0.8801, 0.7224, 0.2663], ["Al", 0.7304, 0.618, 0.6925], ["O", 0.1249, 0.8479, 0.7599], ["Ca", 0.418, 0.6094, 0.6935], ["O", 0.1084, 0.6637, 0.4936], ["O", 0.2832, 0.6577, 0.6407], ["O", 0.6957, 0.1137, 0.7263], ["O", 0.551, 0.0994, 0.3413], ["Al", 0.2424, 0.1608, 0.7974], ["O", 0.25, 0.8919, 0.662], ["Al", 0.3242, 0.4578, 0.8385], ["O", 0.3337, 0.7571, 0.737], ["O", 0.2057, 0.946, 0.5353], ["Al", 0.6519, 0.2763, 0.3494], ["O", 0.6909, 0.6401, 0.4138], ["O", 0.0586, 0.0218, 0.2746], ["O", 0.826, 0.5979, 0.7428], ["Al", 0.3702, 0.9808, 0.5137], ["Al", 0.9885, 0.3402, 0.5842], ["Al", 0.9223, 0.8766, 0.298], ["O", 0.1075, 0.2952, 0.4108], ["O", 0.3403, 0.374, 0.6798], ["Al", 0.3932, 0.0144, 0.3095], ["O", 0.5453, 0.3909, 0.4681], ["Al", 0.6741, 0.7754, 0.4442], ["O", 0.3663, 0.6871, 0.537], ["O", 0.5704, 0.9525, 0.8047], ["O", 0.8209, 0.5028, 0.5024], ["O", 0.868, 0.8398, 0.7779], ["O", 0.3126, 0.1618, 0.737], ["Al", 0.9943, 0.4626, 0.7503], ["O", 0.6464, 0.4111, 0.5699], ["O", 0.978, 0.4072, 0.4609], ["O", 0.295, 0.0137, 0.3667], ["Al", 0.3602, 0.1918, 0.3544], ["O", 0.676, 0.1366, 0.8941], ["O", 0.3875, 0.6096, 0.8031], ["H", 0.1429, 0.5821, 0.2312], ["H", 0.8544, 0.7071, 0.2308], ["H", 0.2944, 0.3649, 0.228], ["H", 0.9165, 0.1646, 0.2919], ["H", 0.0556, 0.4449, 0.902], ["H", 0.701, 0.2277, 0.9041], ["H", 0.7616, 0.1407, 0.8853], ["H", 0.4384, 0.234, 0.9201]]}, "definitions": "The barrier for holes is the channel's valence edge less the insulator's, and that for electrons is the insulator's conduction edge less the channel's. By our own rule, the glass's valence edge passes over one filled level for every 20 anions, which in oxides usually puts it 0.2 to 0.7 eV under the highest, and with nitrogen can put it further. Its conduction edge passes over up to as many empty levels that are spread over fewer than ten atoms.", "run_times": ["r²SCAN and HSE06 on the channel in our DFT code, 2 runs (3 to 12 atoms): 24 to 45 s each on 16 vCPUs (AMD EPYC, Intel Xeon).", "melt, quench and vibrations of the glass with PET-MAD, 6 runs (120 atoms): 2,624 to 3,227 s each on 4 vCPUs (AMD EPYC).", "r²SCAN relaxation of the glass in our DFT code, 6 runs (120 atoms): 98 to 275 s each on 16 vCPUs (AMD EPYC).", "levels of the glass in our DFT code, once with HSE06 and twice with dielectric-dependent PBE0, 6 runs (120 atoms): 168 to 495 s each on 16 vCPUs (AMD EPYC, Intel Xeon).", "melt and quench of the film with PET-MAD, 16 runs (156 atoms): 1,001 to 3,223 s each on 4 vCPUs (AMD EPYC, Intel Xeon).", "relaxation of the sheet on the film with PET-MAD and D3, 16 runs (192 atoms): 408 to 915 s each on 4 vCPUs (AMD EPYC, Intel Xeon).", "r²SCAN+rVV10 relaxation of the stack in our DFT code, 16 runs (192 atoms): 63 to 142 s each on 16 vCPUs (AMD EPYC, Intel Xeon)."]}